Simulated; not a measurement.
{"formula": "MgMn5Br12", "space_group": "C2/m", "property": "magnetic ordering temperature, exchange couplings and magnons", "method": {"name": "r²SCAN+U+rVV10 (U = 1.7 eV on Mn) fit to collinear orders' energies, with a classical Monte Carlo", "program": "The DFT code and UppASD 6.0.2", "known_error": "On oxides and fluorides with a U it was mostly too low, and came within a quarter of the measured ordering temperature for 7 of 9 in our first test but only 1 of 11 in a second, where it gave 0.1 to 2 times the measured one, and it was far too high for a ferromagnetic iodide."}, "notes": ["These values belong to the calculated collinear order, which may well not be the real one, and another order would have others.", "The couplings are from the energies of collinear orders, with the relaxed crystal held. 36 runs were made, in cells of up to 36 atoms. The k-meshes have 12 to 24 points.", "The model leaves out anisotropy, which can hold a collinear order against a small gain.", "The Curie–Weiss temperature is much rougher than an ordering temperature, and can have the wrong sign where couplings compete.", "A coupling's neighbours are the number of such pairs that an atom of its first site has, on average.", "With the same couplings, quantum spins S would have mean-field and Curie–Weiss temperatures (S + 1)/S times as large as these classical ones.", "With a U the couplings and magnons may still be too strong. Classical spins order too low, which can hide that in the temperature.", "An element's sites are numbered as they come in the structure.", "The remaining notes are on the crystal's structure and ground state.", "In our tests on five chlorides and bromides, the gap in r²SCAN with a U was up to 1.5 eV too narrow.", "r²SCAN+U+rVV10 can choose the wrong magnetic order, or give one to a crystal that really has none."], "caution": "Some of these results are doubtful; see the notes after them.", "structure": {"cell": {"a": 6.678, "b": 11.568, "c": 12.71, "beta": 100.08}, "sites": [["Mg", "2a", 0, 0, 0], ["Mn", "2d", 0, 0.5, 0.5], ["Mn", "4g", 0, 0.3333, 0], ["Mn", "4h", 0, 0.1667, 0.5], ["Br", "4i", 0.2072, 0, 0.6214], ["Br", "4i", 0.3709, 0, 0.1206], ["Br", "8j", 0.1252, 0.1654, 0.8794], ["Br", "8j", 0.2071, 0.3333, 0.6214]], "relaxed_in": "r²SCAN+U+rVV10 (U = 1.7 eV on Mn)", "starting_structure": "a guess, made by putting other elements into another crystal's structure, and relaxing or resizing it with learned potentials"}, "values": {"curie_temperature_K": null, "mean_field_temperature_K": null, "curie_weiss_temperature_K": 2.7, "model_keeps_the_order": false, "magnon_bandwidth_meV": null, "mean_spins_with_what_they_induce_μB": {"Mn1": 5.0, "Mn2": 5.0, "Mn3": 5.0}, "chief_couplings": [{"pair": "Mn1–Mn3", "distance_Å": 3.86, "neighbours": 2, "spins": "parallel", "J_meV": 0.66}, {"pair": "Mn1–Mn3", "distance_Å": 3.86, "neighbours": 4, "spins": "parallel", "J_meV": 0.6}, {"pair": "Mn1–Mn3", "distance_Å": 7.71, "neighbours": 4, "spins": "parallel", "J_meV": -0.44}, {"pair": "Mn2–Mn2", "distance_Å": 3.86, "neighbours": 1, "spins": "parallel", "J_meV": 0.61}, {"pair": "Mn2–Mn2", "distance_Å": 3.86, "neighbours": 2, "spins": "parallel", "J_meV": 0.54}, {"pair": "Mn2–Mn2", "distance_Å": 6.68, "neighbours": 2, "spins": "parallel", "J_meV": -0.27}, {"pair": "Mn2–Mn2", "distance_Å": 7.71, "neighbours": 2, "spins": "parallel", "J_meV": -0.38}, {"pair": "Mn3–Mn3", "distance_Å": 3.86, "neighbours": 1, "spins": "parallel", "J_meV": 0.63}, {"pair": "Mn3–Mn3", "distance_Å": 3.86, "neighbours": 2, "spins": "parallel", "J_meV": 0.5}, {"pair": "Mn3–Mn3", "distance_Å": 6.68, "neighbours": 4, "spins": "parallel", "J_meV": -0.08}, {"pair": "Mn3–Mn3", "distance_Å": 7.71, "neighbours": 2, "spins": "parallel", "J_meV": -0.36}, {"pair": "Mn1–Mn2", "distance_Å": 6.64, "neighbours": 4, "spins": "opposed", "J_meV": -0.1}, {"pair": "Mn2–Mn3", "distance_Å": 6.64, "neighbours": 2, "spins": "opposed", "J_meV": -0.15}, {"pair": "Mn2–Mn3", "distance_Å": 6.64, "neighbours": 2, "spins": "opposed", "J_meV": -0.07}]}, "ground_state": {"method": "r²SCAN+U+rVV10", "program": "dft", "energy_above_hull_meV_per_atom": 0, "magnetic_order": "ferrimagnetic", "kind_of_order_is_decided_in_this_method": false}, "notes_on_the_results": {"notes": ["They are fitted to E = −Σ J e·e over pairs of unit vectors, so a positive J favours parallel spins. There are 21 couplings, out to 7.7 Å, which take in those of longer bonds. Of the couplings, 7 are too small to tell from none, and taken as none. The fit has no separate term for 3 bonds within that reach, the shortest at 7.71 Å, so their couplings are either missing or taken in by others. The fit misses the energies by 0.10 meV per spin, where those energies span 2.2 meV per spin. So large a misfit could hide weak couplings that matter, so the results are rough.", "All of one atom's couplings add up to: Mn1 +2.39, Mn2 +1.05, Mn3 +2.05 meV. In such a sum each counts as positive where it favours this order. In the model, parallel spins lie 0.52 meV per spin above this order, with the structure held.", "Cooled in UppASD, the model ends in a spiral or canted state, 0.74 meV per spin below this order. That gain is 46.3% of the cooled state's energy. In that state the Mn1–Mn3 pairs at 3.86 Å that are parallel in this order have a mean cosine of +0.54, and the Mn1–Mn3 pairs at 7.71 Å that are parallel in this order have a mean cosine of −0.81.", "In a classical Monte Carlo (UppASD) the cooled state orders at 8.0 K, against 13 K in mean field. Since that state isn't the collinear order that was calculated, neither of its temperatures is given as a value. In a ferrimagnet the Curie–Weiss temperature describes only the susceptibility far above the transition, and says little about the transition itself.", "The remaining notes are on the crystal's structure and ground state.", "The magnetic order is undecided, since the lowest states are too close to rank with confidence.", "The gap depends on the order: in r²SCAN+U+rVV10 and on the same k-points, another state, with opposed spins and no net moment, has a gap that is 0.38 eV wider."]}, "run_times": {"this_property": ["r²SCAN+U+rVV10 single point, 36 runs (spin-polarised): from 7 s (18 atoms, 24 k-points) to 48 s (36 atoms, 12 k-points) on 16 vCPUs, summing to 14 min.", "UppASD, classical Heisenberg Monte Carlo temperature scan with the model's ground state (5 spins and 38 couplings per cell, supercells of some thousands of spins): 1.9 min on 16 vCPUs (Intel Xeon).", "Together these used 4.1 vCPU-hours."]}}